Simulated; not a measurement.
{"series": "A molecule breaks one of a surface atom's bonds (the etchant: H₂O; the surface: α-quartz SiO₂(0001) with 9.7 geminal silanols per nm²; the site: 1; the bond: to *O (a back bond); the atom's end groups: (OH)₃; the atom's bonds to the solid: 1; the earlier steps: 1 × H₂O)", "what_changes": "the proton's relay", "about": "These values are gathered from the members' own records, and the series may have further members that aren't given here. A pair of members is compared in the methods that have both. The methods disagree on it if two put it in opposite orders, each by more than any stated margin, and it's otherwise too close to tell if one is within that margin. Signs are counted likewise. A percentage is null where the mean size is within the margin. Agreement between methods doesn't show that they're right.", "quantities": [{"quantity": "the barrier from the lowest earlier minimum on the surface to the saddle, in eV"}, {"quantity": "the largest rise on the whole way from the reactants to the products, any desorption included, in eV", "methods_and_checks": ["Plane-wave PAW DFT on slabs in VASP 6.6.1, with no zero-point terms. A learned potential proposed the structures, r²SCAN+rVV10 converged them, and any other method is a single point on those. Where 17 saddles from the same search were set against experiments, mostly for small molecules on silicon and metals, r²SCAN+rVV10's energy from the gas was off by 0.38 eV on average (70% of their mean size), and too low in 16. Against seven measured activation energies of eliminations from silanes, halodisilanes and germanes in the gas, r²SCAN+rVV10 with zero-point terms was off by 0.18 eV on average (8%), and missed our mark on the changes between like reactions (0.28 eV off, or about 100% of their mean size). On those molecules ωB97M-V (7%) and CCSD(T) (5%) met our marks. The highest step of one atom's removal didn't predict the measured activation energies of eight whole etches of Si and SiO₂, and missed our mark. Three of those, all by halogens or their atoms, had a stage for which no path to a stable product was found, and the other five were off by 0.8 eV on average (about 80%). These checks, and any counts of repeated searches, are from calculations in our DFT code, another code. The quickest 26 of 28 steps that were searched afresh in both codes had the same sort of outcome, though in one a search found only a part of the path. Their r²SCAN+rVV10 barriers and other energies differed by a mean 0.018 eV (under 2%), and by at most 0.05 eV but for two reaction energies (0.13 and 0.28 eV), whose searches probably found different products. The other 2 weren't compared. RPBE has no dispersion term, so can put a state that dispersion binds, as it does a large adsorbed molecule, far too high. The methods' agreement is therefore also counted without it. A value “on a cluster” is a hybrid's on the slab, corrected to the named method on a cluster that is cut from it, and so isn't independent of that hybrid's."]}, {"quantity": "the saddle's energy from the gas, in eV"}, {"quantity": "the adsorption energy, in eV", "methods_and_checks": ["Plane-wave PAW DFT on slabs in VASP 6.6.1, with no zero-point terms. A learned potential proposed the structures, r²SCAN+rVV10 converged them, and any other method is a single point on those. Where 17 saddles from the same search were set against experiments, mostly for small molecules on silicon and metals, r²SCAN+rVV10's energy from the gas was off by 0.38 eV on average (70% of their mean size), and too low in 16. Against seven measured activation energies of eliminations from silanes, halodisilanes and germanes in the gas, r²SCAN+rVV10 with zero-point terms was off by 0.18 eV on average (8%), and missed our mark on the changes between like reactions (0.28 eV off, or about 100% of their mean size). On those molecules ωB97M-V (7%) and CCSD(T) (5%) met our marks. The highest step of one atom's removal didn't predict the measured activation energies of eight whole etches of Si and SiO₂, and missed our mark. Three of those, all by halogens or their atoms, had a stage for which no path to a stable product was found, and the other five were off by 0.8 eV on average (about 80%). These checks, and any counts of repeated searches, are from calculations in our DFT code, another code. The quickest 26 of 28 steps that were searched afresh in both codes had the same sort of outcome, though in one a search found only a part of the path. Their r²SCAN+rVV10 barriers and other energies differed by a mean 0.018 eV (under 2%), and by at most 0.05 eV but for two reaction energies (0.13 and 0.28 eV), whose searches probably found different products. The other 2 weren't compared. RPBE has no dispersion term, so can put a state that dispersion binds, as it does a large adsorbed molecule, far too high. The methods' agreement is therefore also counted without it. A value “on a cluster” is a hybrid's on the slab, corrected to the named method on a cluster that is cut from it, and so isn't independent of that hybrid's."], "members": [{"member": "H₂O", "note": "Its own record lists a doubt.", "r²SCAN+rVV10": -1.35, "CCSD(T) on a cluster": -1.21, "HSE06-D3(BJ)": -1.28, "rev-vdW-DF2": -1.28, "RPBE": -0.62, "ωB97M-V on a cluster": -1.23}, {"member": "NH₃", "note": "Its own record lists a doubt.", "r²SCAN+rVV10": -1.31, "CCSD(T) on a cluster": -1.1, "HSE06-D3(BJ)": -1.27, "rev-vdW-DF2": -1.27, "RPBE": -0.61, "ωB97M-V on a cluster": -1.13}, {"member": "a group of the surface", "note": "Its own record lists a doubt.", "r²SCAN+rVV10": -0.68, "CCSD(T) on a cluster": -0.59, "HSE06-D3(BJ)": -0.64, "rev-vdW-DF2": -0.65, "RPBE": -0.28, "ωB97M-V on a cluster": -0.6}, {"member": "none", "note": "Its own record lists a doubt.", "r²SCAN+rVV10": -0.68, "CCSD(T) on a cluster": -0.62, "HSE06-D3(BJ)": -0.65, "rev-vdW-DF2": -0.65, "RPBE": -0.29, "ωB97M-V on a cluster": -0.64}], "agreement": {"margin": 0.03, "all methods but CCSD(T) on a cluster and RPBE and ωB97M-V on a cluster": {"on_each_member's_sign": {"agree": 4, "disagree": 0}, "on_each_pair's_order": {"agree": 4, "disagree": 0, "too_close_to_tell": 2}}, "all methods": {"on_each_member's_sign": {"agree": 4, "disagree": 0}, "on_each_pair's_order": {"agree": 4, "disagree": 0, "too_close_to_tell": 2}}, "HSE06-D3(BJ) against r²SCAN+rVV10": {"on_each_member's_sign": {"agree": 4, "disagree": 0}, "on_each_pair's_order": {"agree": 4, "disagree": 0, "too_close_to_tell": 2}, "mean_difference": 0.045, "mean_absolute_difference_as_percent_of_the_mean_size": 4.5, "mean_absolute_difference_in_changes_between_members_as_percent_of_their_mean_size": 4.5}, "rev-vdW-DF2 against r²SCAN+rVV10": {"on_each_member's_sign": {"agree": 4, "disagree": 0}, "on_each_pair's_order": {"agree": 4, "disagree": 0, "too_close_to_tell": 2}, "mean_difference": 0.0425, "mean_absolute_difference_as_percent_of_the_mean_size": 4.2, "mean_absolute_difference_in_changes_between_members_as_percent_of_their_mean_size": 4.9}, "CCSD(T) on a cluster against r²SCAN+rVV10": {"on_each_member's_sign": {"agree": 4, "disagree": 0}, "on_each_pair's_order": {"agree": 5, "disagree": 0, "too_close_to_tell": 1}, "mean_difference": 0.125, "mean_absolute_difference_as_percent_of_the_mean_size": 12.4, "mean_absolute_difference_in_changes_between_members_as_percent_of_their_mean_size": 18.9}, "RPBE against r²SCAN+rVV10": {"on_each_member's_sign": {"agree": 4, "disagree": 0}, "on_each_pair's_order": {"agree": 4, "disagree": 0, "too_close_to_tell": 2}, "mean_difference": 0.555, "mean_absolute_difference_as_percent_of_the_mean_size": 55.2, "mean_absolute_difference_in_changes_between_members_as_percent_of_their_mean_size": 50.0}, "ωB97M-V on a cluster against r²SCAN+rVV10": {"on_each_member's_sign": {"agree": 4, "disagree": 0}, "on_each_pair's_order": {"agree": 5, "disagree": 0, "too_close_to_tell": 1}, "mean_difference": 0.105, "mean_absolute_difference_as_percent_of_the_mean_size": 10.4, "mean_absolute_difference_in_changes_between_members_as_percent_of_their_mean_size": 17.4}}}, {"quantity": "the reaction energy, in eV", "methods_and_checks": ["Plane-wave PAW DFT on slabs in VASP 6.6.1, with no zero-point terms. A learned potential proposed the structures, r²SCAN+rVV10 converged them, and any other method is a single point on those. Where 17 saddles from the same search were set against experiments, mostly for small molecules on silicon and metals, r²SCAN+rVV10's energy from the gas was off by 0.38 eV on average (70% of their mean size), and too low in 16. Against seven measured activation energies of eliminations from silanes, halodisilanes and germanes in the gas, r²SCAN+rVV10 with zero-point terms was off by 0.18 eV on average (8%), and missed our mark on the changes between like reactions (0.28 eV off, or about 100% of their mean size). On those molecules ωB97M-V (7%) and CCSD(T) (5%) met our marks. The highest step of one atom's removal didn't predict the measured activation energies of eight whole etches of Si and SiO₂, and missed our mark. Three of those, all by halogens or their atoms, had a stage for which no path to a stable product was found, and the other five were off by 0.8 eV on average (about 80%). These checks, and any counts of repeated searches, are from calculations in our DFT code, another code. The quickest 26 of 28 steps that were searched afresh in both codes had the same sort of outcome, though in one a search found only a part of the path. Their r²SCAN+rVV10 barriers and other energies differed by a mean 0.018 eV (under 2%), and by at most 0.05 eV but for two reaction energies (0.13 and 0.28 eV), whose searches probably found different products. The other 2 weren't compared. RPBE has no dispersion term, so can put a state that dispersion binds, as it does a large adsorbed molecule, far too high. The methods' agreement is therefore also counted without it. A value “on a cluster” is a hybrid's on the slab, corrected to the named method on a cluster that is cut from it, and so isn't independent of that hybrid's. A relay comes back unchanged, so it can't change this energy. Any differences here only show which forms of the surface and the product each case's search found."], "members": [{"member": "H₂O", "note": "Its own record lists a doubt. It's to the lowest product found. The path's own is +1.26 eV in r²SCAN+rVV10.", "r²SCAN+rVV10": 0.9, "HSE06-D3(BJ)": 0.85, "rev-vdW-DF2": 0.78, "RPBE": -0.14}, {"member": "NH₃", "note": "Its own record lists a doubt.", "r²SCAN+rVV10": 0.9, "CCSD(T) on a cluster": 0.86, "HSE06-D3(BJ)": 0.85, "rev-vdW-DF2": 0.77, "RPBE": -0.14, "ωB97M-V on a cluster": 0.86}, {"member": "a group of the surface", "note": "Its own record lists a doubt.", "r²SCAN+rVV10": 0.9, "CCSD(T) on a cluster": 0.86, "HSE06-D3(BJ)": 0.85, "rev-vdW-DF2": 0.77, "RPBE": -0.14, "ωB97M-V on a cluster": 0.84}, {"member": "none", "note": "Its own record lists a doubt. It's to the lowest product found. The path's own is +1.16 eV in r²SCAN+rVV10.", "r²SCAN+rVV10": 0.9, "HSE06-D3(BJ)": 0.84, "rev-vdW-DF2": 0.77, "RPBE": -0.14}], "agreement": {"margin": 0.03, "all methods but RPBE and CCSD(T) on a cluster and ωB97M-V on a cluster": {"on_each_member's_sign": {"agree": 4, "disagree": 0}, "on_each_pair's_order": {"agree": 0, "disagree": 0, "too_close_to_tell": 6}}, "all methods": {"on_each_member's_sign": {"agree": 0, "disagree": 4}, "on_each_pair's_order": {"agree": 0, "disagree": 0, "too_close_to_tell": 6}}, "HSE06-D3(BJ) against r²SCAN+rVV10": {"on_each_member's_sign": {"agree": 4, "disagree": 0}, "on_each_pair's_order": {"agree": 0, "disagree": 0, "too_close_to_tell": 6}, "mean_difference": -0.0525, "mean_absolute_difference_as_percent_of_the_mean_size": 5.8, "mean_absolute_difference_in_changes_between_members_as_percent_of_their_mean_size": null}, "rev-vdW-DF2 against r²SCAN+rVV10": {"on_each_member's_sign": {"agree": 4, "disagree": 0}, "on_each_pair's_order": {"agree": 0, "disagree": 0, "too_close_to_tell": 6}, "mean_difference": -0.128, "mean_absolute_difference_as_percent_of_the_mean_size": 14.2, "mean_absolute_difference_in_changes_between_members_as_percent_of_their_mean_size": null}, "RPBE against r²SCAN+rVV10": {"on_each_member's_sign": {"agree": 0, "disagree": 4}, "on_each_pair's_order": {"agree": 0, "disagree": 0, "too_close_to_tell": 6}, "mean_difference": -1.04, "mean_absolute_difference_as_percent_of_the_mean_size": 115.6, "mean_absolute_difference_in_changes_between_members_as_percent_of_their_mean_size": null}, "CCSD(T) on a cluster against r²SCAN+rVV10": {"on_each_member's_sign": {"agree": 2, "disagree": 0}, "on_each_pair's_order": {"agree": 0, "disagree": 0, "too_close_to_tell": 1}, "mean_difference": -0.04, "mean_absolute_difference_as_percent_of_the_mean_size": 4.4, "mean_absolute_difference_in_changes_between_members_as_percent_of_their_mean_size": null}, "ωB97M-V on a cluster against r²SCAN+rVV10": {"on_each_member's_sign": {"agree": 2, "disagree": 0}, "on_each_pair's_order": {"agree": 0, "disagree": 0, "too_close_to_tell": 1}, "mean_difference": -0.05, "mean_absolute_difference_as_percent_of_the_mean_size": 5.6, "mean_absolute_difference_in_changes_between_members_as_percent_of_their_mean_size": null}}}]}